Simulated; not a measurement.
{"formula": "MoO3", "space_group": "P4/nmm", "property": "Seebeck coefficient against doping and temperature", "of": {"carriers": "electrons"}, "method": {"name": "Boltzmann equation at a constant relaxation time, on r²SCAN's bands with spin–orbit coupling", "program": "The DFT code and BoltzTraP2 26.3.1", "known_error": "In our tests on six undoped semimetals at 300 K, it had the wrong sign in four, and missed the measured coefficients by 9 to 177 μV/K. In later tests with the DFT code on ScAs and WSi₂, whose bands overlap by over 1 eV, it had the right signs, and missed their small coefficients by up to 7 μV/K. In our tests on 18 doped crystals with gaps under 1 eV in r²SCAN, it missed 76 measured coefficients by 24 μV/K in the median, and nine in ten by under 100."}, "notes": ["BoltzTraP2 interpolated the bands from 328 k-points that symmetry leaves distinct, and misses further points near the edges by about 1 meV.", "The undoped values hang on the gap, and the coefficient above all on the assumption that electrons and holes have the same relaxation time.", "Each mass is that of one parabolic band with as many electrons and the same conductivity or Seebeck coefficient. Those are of the electrons alone, and count the undoped crystal's own among them.", "While one sign of carrier conducts, the coefficient depends on how the relaxation time changes with energy, and not on its length. The second set of values has scattering in proportion to the density of states, which in doped crystals missed measurements by more, nearly always falling short, and sometimes had the wrong sign.", "The highest power factor is sought among the dopings of 10¹⁷ to 10²¹ per cm³ that give the coefficient the carriers' own sign, and leave the Fermi level within 0.5 eV of the gap.", "Doping only moves the Fermi level in the static crystal's bands, which is crude at 10²¹ per cm³. Phonon drag and polarons are left out, and whether the crystal can be so doped or so heated isn't calculated."], "caution": "Some of these results are doubtful; see the notes after them.", "structure": {"origin_choice": 2, "cell": {"a": 5.25, "c": 4.126}, "sites": [["Mo", "2c", 0.25, 0.25, 0.0866], ["O", "2c", 0.25, 0.25, 0.4979], ["O", "4d", 0, 0, 0]], "relaxed_in": "r²SCAN", "starting_structure": "a calculated one from the Alexandria database"}, "values": {"net_doping_per_cm3": [1e+18, 1e+19, 1e+20, 1e+21], "seebeck_coefficient_microvolt_per_K": {"300 K": [-194, -214, -101, -13], "600 K": [-123, -128, -128, -26], "900 K": [-100, -102, -113, -40]}, "seebeck_coefficient_with_scattering_by_density_of_states_microvolt_per_K": {"300 K": [-265, -238, -94, -7], "600 K": [-180, -176, -130, -14], "900 K": [-150, -148, -128, -23]}, "seebeck_coefficient_by_axis_microvolt_per_K": {"a": {"300 K": [-194, -214, -101, -13], "600 K": [-123, -128, -128, -26], "900 K": [-100, -102, -113, -40]}, "c": {"300 K": [14, -61, -41, -19], "600 K": [130, 117, 11, -39], "900 K": [350, 343, 254, -60]}}, "conductivity_over_relaxation_time_1e18_per_ohm_m_s": {"300 K": [1.3, 1.8, 11, 72], "600 K": [6.8, 7.1, 12, 72], "900 K": [13, 14, 17, 71]}, "conductivity_over_relaxation_time_by_axis_1e18_per_ohm_m_s": {"a": {"300 K": [1.9, 2.8, 16, 110], "600 K": [10, 11, 19, 110], "900 K": [20, 21, 26, 110]}, "c": {"300 K": [0.00041, 0.00047, 0.0013, 0.0042], "600 K": [0.0014, 0.0014, 0.0014, 0.0043], "900 K": [0.0032, 0.0031, 0.0025, 0.0044]}}, "undoped_seebeck_coefficient_microvolt_per_K": {"300 K": -190, "600 K": -123, "900 K": -100}, "undoped_seebeck_coefficient_with_scattering_by_density_of_states_microvolt_per_K": {"300 K": -267, "600 K": -180, "900 K": -150}, "undoped_seebeck_coefficient_by_axis_microvolt_per_K": {"a": {"300 K": -190, "600 K": -123, "900 K": -100}, "c": {"300 K": 24, "600 K": 131, "900 K": 350}}, "undoped_conductivity_over_relaxation_time_1e18_per_ohm_m_s": {"300 K": 1.2, "600 K": 6.8, "900 K": 13}, "undoped_conductivity_over_relaxation_time_by_axis_1e18_per_ohm_m_s": {"a": {"300 K": 1.9, "600 K": 10, "900 K": 20}, "c": {"300 K": 0.0004, "600 K": 0.0014, "900 K": 0.0032}}, "undoped_carriers_of_each_sign_per_cm3": {"300 K": 9.3e+18, "600 K": 5.5e+19, "900 K": 1.2e+20}, "fermi_level_above_the_conduction_band_bottom_eV": {"300 K": [-0.03, -0.02, 0.06, 0.48], "600 K": [0.0, 0.0, 0.06, 0.48], "900 K": [0.03, 0.03, 0.07, 0.48]}, "conductivity_mass_in_electron_masses": {"300 K": [0.25, 0.25, 0.26, 0.39], "600 K": [0.27, 0.27, 0.27, 0.39], "900 K": [0.29, 0.29, 0.3, 0.4]}, "seebeck_mass_in_electron_masses": {"300 K": [0.95, 0.94, 0.79, 0.42], "600 K": [0.74, 0.74, 0.69, 0.44], "900 K": [0.64, 0.64, 0.62, 0.44]}, "highest_power_factor_over_relaxation_time_1e10_W_per_m_K2_s": {"300 K": 13, "600 K": 21, "900 K": 26}, "doping_at_that_power_factor_per_cm3": {"300 K": 5e+19, "600 K": 1e+20, "900 K": 2e+20}, "seebeck_coefficient_at_that_power_factor_microvolt_per_K": {"300 K": -154, "600 K": -119, "900 K": -102}, "gap_of_these_bands_eV": 0.11}, "ground_state": {"method": "r²SCAN", "program": "dft", "energy_above_hull_meV_per_atom": 29, "magnetic_order": "none"}, "notes_on_the_results": {"notes": ["The undoped crystal's own electrons and holes change the coefficient by 10 μV/K or more up to 10¹⁹ per cm³ at 300 K, up to 10²⁰ at 600 K and up to 10²⁰ at 900 K, and the second set's often at heavier doping and lower temperature too. Those values hang on the gap, and on giving electrons and holes the same relaxation time. r²SCAN usually makes a gap too narrow. HSE06 gives these bands a gap of 0.82 eV.", "The bands have a gap of 0.11 eV, against a gap of 0.12 eV without spin–orbit coupling. A narrow gap or an overlap can change much with the method, and these results with it.", "Within 0.3 eV of their bottom, the conduction bands have minima at Z (one valley). Valleys with a barrier of under 15 meV between them count as one.", "The values without an axis are for grains of all orientations side by side. It can conduct under 5% as well along c as it does at best, so the coefficient there is of little use, and a few carriers of the other sign can set it.", "The remaining notes are on the crystal's structure and ground state.", "The crystal lies 29 meV per atom above another structure of this formula, one from the Materials Project in space group P2_1/c.", "In r²SCAN, a gap as narrow as this crystal's is often half the real one, or less."]}, "run_times": {"this_property": ["r²SCAN+SOC single point with band energies, 4 runs (8 atoms, 160 k-points): from 4 s (bands at 42 k-points) to 25 s (bands at 134 k-points) on 16 vCPUs, summing to 50 s.", "BoltzTraP2, band interpolation and Boltzmann transport (8 atoms, 5 bands, 328 irreducible k-points): 17 s on 4 vCPUs (AMD EPYC).", "BoltzTraP2, band interpolation and search for valleys (8 atoms, 5 bands, 328 irreducible k-points): 14 s on 4 vCPUs (AMD EPYC).", "Together these used 15 vCPU-minutes."]}}